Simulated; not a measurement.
{"formula": "La2Bi4O9", "space_group": "C2", "property": "surface energy and band edges", "of": {"face": "(1 1 -3)", "terminations": ["O, with La2Bi4O8 at 0.23 Å beneath it as cut", "La2Bi4O8, with O at 0.23 Å beneath it as cut"]}, "method": {"name": "r²SCAN on a slab", "program": "dft"}, "notes": ["The slab's two sides differ, so its energy and stress are their means, and any pair of numbers is in the order of the terminations.", "The slab is bare and stoichiometric. A learned potential (PET-OMat) chose its cut.", "The values leave out spin–orbit coupling.", "The remaining notes are on the crystal's structure and ground state.", "The gap in r²SCAN is typically 20 to 30% too narrow, by our tests."], "caution": "Some of these results are doubtful; see the notes after them.", "values": {"mean_surface_energy_J_per_m2": null, "ionisation_energy_eV": null, "electron_affinity_eV": null}, "structure": {"cell": {"a": 18.259, "b": 4.041, "c": 6.92, "beta": 97.52}, "sites": [["La", "4c", 0.2437, 0, 0.751], ["Bi", "4c", 0.0774, 0.5328, 0.8745], ["Bi", "4c", 0.0857, 0.997, 0.347], ["O", "2a", 0, 0.9271, 0], ["O", "4c", 0.1024, 0.9452, 0.6813], ["O", "4c", 0.1066, 0.5106, 0.2102], ["O", "4c", 0.1959, 0.4992, 0.9106], ["O", "4c", 0.2016, 0.0071, 0.3874]], "relaxed_in": "r²SCAN", "starting_structure": "a calculated one from the Alexandria database", "slab": {"atoms": 135, "thickness_A": 18.0, "surface_cell": {"a": 9.35, "b": 13.96, "gamma": 75.5}}}, "ground_state": {"method": "r²SCAN", "program": "dft", "energy_above_hull_meV_per_atom": 58, "magnetic_order": "none"}, "notes_on_the_results": {"notes": ["As cut, the slab has an electric field inside, from a polar cut or from charge that passes between its sides, and it wasn't relaxed. Another termination of this face needn't have one. Such a field tilts a slab's levels, and makes its energy depend on its thickness. So its figures are unreliable, and none is given as a value.", "The cut breaks 7.9 Bi–O (2.22 to 2.70 Å) and 6.3 La–O (2.45 to 2.53 Å) bonds per nm², besides 1.6 Bi–O (2.79 to 3.01 Å) contacts, for the two new faces together."], "on_the_method": {"known_error": "None applies, since it gives no value."}}, "run_times": {"this_property": ["The learned potential PET-OMat, first guess at the structure, which DFT may not use (15 atoms): 10 s on 4 vCPUs (AMD EPYC).", "The learned potential PET-OMat, screening and relaxations of candidate slabs, 6 runs (at most 128 atoms): from 2.1 min (1 face) to 9.0 min (16 faces) on 16 vCPUs, summing to 24 min.", "r²SCAN single point, 21 runs: from 19 s (30 atoms, 42 k-points) to 16 min (150 atoms, 24 k-points, cell with vacuum) on 16 vCPUs, summing to 73 min.", "r²SCAN single point, 8 runs: from 23 s (15 atoms, 50 k-points) to 67 s (30 atoms, 10 k-points, cell with vacuum) on 4 vCPUs (AMD EPYC), summing to 4.5 min.", "r²SCAN single point (180 atoms, 20 k-points, cell with vacuum): 11 min on 32 vCPUs (AMD EPYC).", "r²SCAN relaxation in a fixed cell, 3 runs (cell with vacuum): from 27 s (30 atoms, 8 k-points, 6 steps) to 3.1 min (120 atoms, 4 k-points, 8 steps) on 16 vCPUs (AMD EPYC), summing to 4.2 min.", "r²SCAN single point with band energies (45 atoms, 10 k-points, bands at 24 k-points, cell with vacuum): 75 s on 16 vCPUs (AMD EPYC).", "r²SCAN single point with band energies, 2 runs (15 atoms, bands at 1 k-point): 13 s (30 k-points) and 16 s (48 k-points) on 4 vCPUs (AMD EPYC).", "HSE06 single point with band energies (15 atoms, 48 k-points, bands at 1 k-point): 82 s on 16 vCPUs (Intel Xeon).", "HSE06 single point (30 atoms, 3 k-points, cell with vacuum): 3.1 min on 16 vCPUs (AMD EPYC).", "Together these used 35 vCPU-hours.", "These runs were for 8 cuts of its faces together."]}}